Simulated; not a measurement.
{"material": "amorphous Ga₂O₃ on Ge", "family": "amorphous insulators on silicon, germanium and other cubic channels", "design": {"channel": "Ge", "host": "Ga", "guest": null, "share": 0.3, "nitrogen": 0}, "what": "band alignment of amorphous Ga₂O₃ and Ge(001), as the mean of 10 stacks", "method": "A stack is periodic, with two abrupt interfaces on Ge(001), and has no native oxide, interlayer, hydrogen or fixed charge. The insulator has just enough extra anions to take the electrons of the faces' cut bonds. The insulator was melted and quenched between the faces by the learned potential PET-MAD, with every mass set to 25 u, under restraints that keep the channel whole, its back bonds free of anions, the anions apart and the film unpolarised. Then r²SCAN relaxed it for up to about eight steps at one k-point, with the channel's inner planes held, and lined up the two sides by the potentials at their atoms. The insulator's edges are medians over 6 cells of the glass alone, which PET-MAD quenched and r²SCAN relaxed. They are from PBE0 with 1/ε∞ of exact exchange, in one snapshot of PET-MAD's zero-point and 300 K vibrations. The channel's edges are HSE06's at r²SCAN's lattice, with the valence edge raised as spin–orbit coupling raises r²SCAN's. The code is our DFT code, but for the channel's lattice and spin–orbit shift and the glass's ε∞, which are VASP's. The optical permittivity is from r²SCAN in VASP.", "check_against_measurements": {"summary": "This method failed its check, against internal photoemission from one group on 12 channels and photoemission from seven groups on silicon. Between channels, a change in the insulator's conduction edge over the channel's valence edge was 0.68 eV off (root mean square), where 0.5 was allowed and predicting no change gives 0.70. A change of insulator was 0.69 eV off for electrons, against 0.64, and 0.87 for holes, against 0.92. Without silica, both were about twice as far off as predicting no change. Against internal photoemission, the conduction edges of insulators other than silica lay 0.5 eV too low on silicon, on average, and 0.5 eV too high on germanium. Barriers for holes were 0.7 eV too high on average, and Al₂O₃'s and HfO₂'s on silicon 0.9 to 2.3 eV too high. Nine of the alloy channels weren't compared, SiGe among them. The channel's gap, which the barrier for electrons subtracts, is unchecked, as are the density, the permittivity and the bonds.", "properties": {}}, "caveats": ["The potential feels no long-range field, and it sets where the ions near the interface end up, and so the interface's dipole. Melting eight pairs again in r²SCAN moved their mean barriers by up to 0.7 eV, and the standard errors leave that out.", "A stack has a gap if r²SCAN gives it over 0.3 eV at its one k-point. The others are averaged in, and the mean is unsound if they are the majority.", "By our own rule, a cell is partly crystallised if its cations' strongest Bragg peak is over half a perfect crystal's. Glassy ones have 0.15 to 0.4 of it, and some lie between.", "The hybrid's gaps of these glasses can miss those of real films by about 2 eV either way. Silica's is 9.9 eV against a measured 8.9 (Afanas'ev and Stesmans, 2000)."], "percent_of_stacks_with_a_gap": 70.0, "channel_gap_ev": 0.618, "values": {"electron_barrier_ev": 0.398, "hole_barrier_ev": 3.67, "insulator_gap_ev": 4.686, "density_g_cm3": 4.987, "optical_permittivity": 3.396}, "standard_errors_of_sampling": {"electron_barrier_ev": 0.139, "hole_barrier_ev": 0.127, "insulator_gap_ev": 0.081, "density_g_cm3": 0.094, "optical_permittivity": 0.054}, "standard_deviation_between_stacks_ev": 0.395, "with_the_glass_edges_from": {"r2scan": {"electron_barrier_ev": -0.36, "hole_barrier_ev": 2.314}, "hse06": {"electron_barrier_ev": -0.009, "hole_barrier_ev": 3.119}, "dielectric_dependent_pbe0_at_rest": {"electron_barrier_ev": 0.469, "hole_barrier_ev": 3.823}}, "partly_crystallised_but_counted_with_the_rest": {"stacks": "0 of 10", "cells_of_the_glass": "0 of 6"}, "definitions": "The barrier for holes is the channel's valence edge less the insulator's, and that for electrons is the insulator's conduction edge less the channel's. By our own rule, the glass's valence edge passes over one filled level for every 20 anions, which in oxides usually puts it 0.2 to 0.7 eV under the highest, and with nitrogen can put it further. Its conduction edge passes over up to as many empty levels that are spread over fewer than ten atoms.", "run_times": ["r²SCAN and HSE06 on the channel's crystal in our DFT code (8 atoms): 44 s on 16 vCPUs (Intel Xeon).", "melt, quench and vibrations of the glass with PET-MAD, 6 runs (125 atoms): 2,142 to 2,286 s each on 4 vCPUs (AMD EPYC).", "r²SCAN relaxation of the glass in our DFT code, 6 runs (125 atoms): 135 to 645 s each on 16 vCPUs (AMD EPYC, Intel Xeon).", "levels of the glass in our DFT code, once with HSE06 and twice with dielectric-dependent PBE0, 6 runs (125 atoms): 434 to 827 s each on 16 vCPUs (AMD EPYC).", "melt and quench of the insulator on the channel with PET-MAD, 10 runs (254 atoms): 618 to 1,882 s each on 16 vCPUs (AMD EPYC, Intel Xeon).", "r²SCAN relaxation of the stack in our DFT code, 10 runs (254 atoms): 312 to 613 s each on 16 vCPUs (AMD EPYC, Intel Xeon)."]}